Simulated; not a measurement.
{"formula": "YRuSb", "space_group": "Pnma", "property": "relaxed structure and formation energy", "method": {"name": "r²SCAN", "program": "dft", "known_error": "On compounds other than oxides and halides in our tests, it missed measured formation enthalpies by 0.06 eV per atom and volumes by 1.6% on average. Its competing phases and elements may have used any of our builds. Put on one zero, their energies agreed within 0.13 meV per atom in nine of ten, but about one magnetic run in fifty ended in another state."}, "notes": ["A learned potential took the relaxation's first steps, and DFT finished it. No distortion of lower symmetry was looked for, except any that an order of spins or orbitals brings, so the crystal may be unstable against one.", "The values with spin–orbit coupling rest on a further run, with no atom moved. All the others leave it out.", "The hull is built from a list of measured and predicted phases of these elements, in the same method. Most of those were relaxed by a learned potential and then loosely by DFT, which in a few left the potential's cell as it was.", "In our tests the cohesive energies of 22 transition metals missed by 0.4 eV per atom on average, and a compound carries its elements' errors in proportion.", "The states at the Fermi level are averaged over about 0.1 eV.", "The formation energy is relative to hcp Y (ferromagnetic in r²SCAN, unlike the real metal; the moments lower that metal by about 40 meV per Y atom), hcp Ru and rhombohedral Sb.", "Our list of phases has no other structure of this formula, so none was compared."], "structure": {"cell": {"a": 7.212, "b": 4.569, "c": 7.689}, "sites": [["Y", "4c", 0.0083, 0.25, 0.2021], ["Ru", "4c", 0.3487, 0.25, 0.9403], ["Sb", "4c", 0.214, 0.25, 0.6089]], "relaxed_in": "r²SCAN", "before_relaxation": {"source": "a calculated one from the Alexandria database", "space_group": "Pnma", "cell": {"a": 7.206, "b": 4.588, "c": 7.752}, "sites": [["Y", "4c", 0.0065, 0.25, 0.201], ["Ru", "4c", 0.3467, 0.25, 0.9401], ["Sb", "4c", 0.2146, 0.25, 0.6094]]}}, "values": {"formation_energy_eV_per_atom": -0.816, "energy_above_hull_meV_per_atom": 117, "cohesive_energy_eV_per_atom": 5.14, "band_gap_eV": 0.0, "states_at_fermi_level_per_eV_per_atom": 0.37, "unenhanced_sommerfeld_coefficient_mJ_per_K2_per_mol_of_atoms": 0.87, "density_g_per_cm3": 8.17, "volume_Å3_per_atom": 21.11, "magnetic_order": "none", "formation_energy_with_spin_orbit_eV_per_atom": -0.814, "band_gap_with_spin_orbit_eV": 0.0, "states_at_fermi_level_with_spin_orbit_per_eV_per_atom": 0.37, "dimensions_of_bonding": 3, "is_polar": false, "nearest_neighbours_Å": {"Ru–Sb": 2.66, "Y–Ru": 2.98}, "neighbours": {"Y": "6 Ru (4 at 2.98 to 3.18 and 2 at 3.61 Å), 6 Sb at 3.12 to 3.46 Å and 4 Y (2 at 3.68 and 2 at 3.86 Å)", "Ru": "4 Sb (1 at 2.66, 2 at 2.67 and 1 at 2.73 Å), 6 Y (4 at 2.98 to 3.18 and 2 at 3.61 Å) and 2 Ru at 3.29 Å", "Sb": "4 Ru (1 at 2.66, 2 at 2.67 and 1 at 2.73 Å) and 6 Y at 3.12 to 3.46 Å"}, "lowest_mixture_of_other_formulas": [{"formula": "YSb", "space_group": "Fm-3m", "share_of_atoms": 0.667, "formation_energy_eV_per_atom": -1.399, "structure_is_from": "the Materials Project"}, {"formula": "Ru", "share_of_atoms": 0.333}], "energy_above_that_mixture_meV_per_atom": 117}, "notes_on_the_results": {"notes": ["No lower state came from starting with parallel spins."]}, "run_times": {"relaxation_and_ground_state": ["The learned potential PET-MAD, first guess at the structure, which DFT may not use (12 atoms): 11 s on 4 vCPUs (AMD EPYC).", "r²SCAN single point, 4 runs (12 atoms): from 11 s (128 k-points, light settings) to 22 s (54 k-points, spin-polarised) on 4 vCPUs (AMD EPYC), summing to 59 s.", "r²SCAN single point (12 atoms, 350 k-points): 11 s on 16 vCPUs (AMD EPYC).", "r²SCAN relaxation (12 atoms, 160 k-points, 6 steps): 15 s on 16 vCPUs (AMD EPYC).", "r²SCAN single point with band energies (12 atoms, 200 k-points, bands at 176 k-points): 22 s on 16 vCPUs (AMD EPYC).", "r²SCAN single point with density of states (12 atoms, 108 k-points, 864-point k-mesh for the density of states): 17 s on 16 vCPUs (AMD EPYC).", "r²SCAN+SOC single point with density of states (12 atoms, 108 k-points, 864-point k-mesh for the density of states): 39 s on 16 vCPUs (AMD EPYC).", "Together these used 32 vCPU-minutes."]}}